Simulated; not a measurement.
{"material": "amorphous Ge₄₄As₂₄Se₃₂", "nominal_atomic_percent": {"As": 24.0, "Ge": 44.0, "Se": 32.0}, "how_its_cells_were_made": "A learned potential (a NEP) cooled 6 melts of about 100 atoms (starting temperature 1200 K) at 0.7 K/ps, under 0.3 GPa, and another, PET-MAD, annealed them. VASP, in r²SCAN+rVV10 without spin, then relaxed each glass's atoms and volume at 0 K. The melts were cooled under a load, which was chosen to bring six trial glasses near their measured densities. So fast a quench leaves more disorder than a real glass has, and the composition may really crystallise or unmix.", "cell": "Number 1 of 6. One cell's values scatter about the glass's.", "atoms_in_the_cell": {"As": 24, "Ge": 44, "Se": 32}, "structure": {"method": "A learned potential's quench, last relaxed in r²SCAN+rVV10 by our DFT code.", "cubic_cell_side_angstrom": 13.774, "positions_angstrom": {"As": [[2.9, 3.07, 7.77], [0.56, 4.12, 7.57], [4.04, 10.45, 10.62], [5.36, 10.07, 0.12], [12.11, 8.62, 8.25], [5.26, 6.11, 4.33], [3.17, 9.41, 3.69], [7.04, 7.79, 4.62], [1.17, 10.21, 7.25], [2.74, 4.48, 3.11], [0.68, 5.42, 9.73], [0.44, 0.43, 6.83], [10.6, 5.91, 10.98], [6.25, 5.2, 2.22], [4.05, 5.05, 1.11], [2.0, 0.97, 8.71], [13.39, 5.66, 1.64], [6.24, 2.7, 2.4], [11.03, 13.61, 9.9], [1.54, 10.54, 0.24], [1.7, 7.63, 9.14], [1.2, 3.71, 1.34], [3.54, 7.03, 7.6], [13.36, 12.06, 7.73]], "Ge": [[2.26, 13.32, 5.41], [9.87, 11.63, 9.14], [4.96, 5.95, 9.29], [4.0, 2.44, 3.55], [3.27, 7.38, 1.6], [12.14, 5.73, 5.47], [12.04, 12.05, 5.65], [10.25, 8.46, 6.7], [11.31, 0.67, 5.11], [3.62, 13.33, 7.46], [8.81, 2.77, 3.01], [12.2, 6.33, 9.11], [4.7, 9.26, 7.32], [4.33, 3.62, 9.78], [13.17, 2.36, 4.68], [4.64, 2.55, 5.96], [2.52, 11.74, 12.05], [5.31, 9.54, 4.97], [1.7, 11.01, 5.01], [3.11, 8.23, 11.06], [10.65, 9.42, 10.0], [0.39, 1.67, 2.48], [3.23, 1.77, 13.23], [11.69, 7.34, 12.65], [6.53, 2.34, 10.21], [2.51, 0.56, 3.2], [7.88, 7.59, 6.97], [6.97, 5.52, 7.99], [12.7, 13.18, 11.62], [9.63, 2.82, 11.99], [3.29, 11.0, 8.32], [8.4, 0.45, 10.64], [7.07, 11.86, 0.4], [7.58, 10.98, 2.67], [10.79, 2.24, 1.36], [8.11, 8.24, 13.33], [12.8, 1.03, 0.55], [2.12, 8.21, 13.34], [10.88, 10.14, 0.95], [7.14, 0.24, 12.95], [5.75, 2.14, 13.75], [6.18, 4.51, 5.92], [8.36, 1.9, 6.42], [3.53, 10.78, 1.65]], "Se": [[9.09, 0.55, 4.09], [6.66, 8.84, 1.79], [2.84, 3.59, 11.58], [12.56, 12.47, 0.14], [9.53, 0.78, 13.54], [10.8, 4.16, 13.73], [1.04, 7.26, 2.72], [7.62, 12.34, 9.29], [9.85, 10.68, 3.13], [7.09, 3.68, 12.34], [8.18, 3.66, 8.87], [5.16, 7.02, 11.39], [5.69, 0.71, 7.14], [13.33, 11.02, 3.89], [8.93, 10.69, 13.08], [0.66, 11.9, 10.58], [3.98, 13.64, 11.81], [0.16, 6.55, 13.09], [11.65, 4.12, 3.77], [6.85, 9.25, 8.35], [6.45, 11.62, 4.67], [10.24, 7.52, 0.79], [8.46, 4.17, 5.17], [12.25, 9.49, 11.78], [13.5, 1.62, 12.09], [9.9, 10.94, 6.61], [11.07, 5.0, 7.47], [10.6, 1.5, 7.24], [0.74, 5.81, 5.88], [11.21, 7.76, 4.63], [9.05, 7.67, 10.5], [4.0, 13.1, 1.79]]}}, "density": {"method": "The volume that VASP's r²SCAN+rVV10 gave after the learned potential's quench.", "known_error": "It was about 4% under the measured density in 32 chalcogenide glasses and films.", "g_per_cm3": 4.78}, "thermal_conductivity": {"method": "Calculated by the harmonic theory of Allen and Feldman, in r²SCAN+rVV10 without spin, by our plane-wave PAW DFT code. That relaxed the cell's atoms again at its volume, to 0.003 eV/Å, and found its force constants by perturbation theory, at 300 eV and Γ. They were interpolated to 4×4×4 wavevectors, with the long-ranged forces of the Born charges. A mode's diffusivity sums its couplings to the others by the heat flux, and we gave that sum's delta function a Gaussian's standard deviation of 0.47 meV, which is four spacings of the lower half of the modes. The modes have Bose–Einstein statistics, and the structure is frozen at every temperature. Anharmonicity, the long free paths of sound waves, any electrons' heat and a film's interfaces are left out.", "known_error": "It usually reads low, and it failed its check on changes. For about 35 chalcogenide glasses and films at room temperature, it gave a median of about 0.75 of the measured value, and 0.6 to 1.15 for eight in ten. Most bulk selenides read about 0.7, as did Ge₂Sb₂Te₅, the best-measured film, while one laboratory's films and two Te-rich glasses mostly read high. It followed the changes among bulk Ge–Ga–Se glasses, but among like tellurides it did worse than assuming none. Other temperatures are unchecked, and many such glasses soften or crystallise below 600 K.", "at_300_k_w_per_m_k": 0.215, "along_x_y_and_z_at_300_k_w_per_m_k": [0.207, 0.227, 0.212], "by_temperature_w_per_m_k": {"100 K": 0.187, "150 K": 0.203, "200 K": 0.21, "250 K": 0.213, "300 K": 0.215, "400 K": 0.217, "500 K": 0.218, "600 K": 0.219}}, "dielectric_response": {"method": "Perturbation theory in r²SCAN+rVV10 by our DFT code, on one shifted k-point, with the ions' part from the harmonic modes at Γ. One soft mode can dominate that part in a cell.", "known_error": "These weren't checked against measurements, and defect levels in a quenched cell's gap can inflate them. In 99 chalcogenide cells the electronic constant was a median 6% above that of a method in VASP, and the static one 9%. In this cell, the program warned that the k-points may be too few for this response.", "electronic_dielectric_constant": 13.4, "static_dielectric_constant": 19.7, "mean_born_charges_e": {"As": -0.26, "Ge": 1.53, "Se": -1.91}}, "run_times": ["r²SCAN+rVV10 relaxation, perturbation theory with a field and Allen–Feldman sums in our DFT code (100 atoms): 1,101 s on 16 vCPUs (AMD EPYC)."]}